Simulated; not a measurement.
{"formula": "Y4Te3S", "space_group": "R-3m", "property": "Bader charges", "method": {"name": "r²SCAN+rVV10, with Bader's analysis of the density", "program": "our DFT code", "known_error": "In our tests on over 100 crystals, our DFT code's and VASP's mean charges of an element differed by 0.01 e in the median, and by about 0.3 e at most, in perchlorates, where our DFT code's match a calculation with all the electrons."}, "notes": ["Sites are numbered by element in the order of the structure's list, and are given only where an element's atoms differ by 0.05 e or more.", "A Bader charge is not an oxidation state: in a salt it's usually smaller, and in an alloy it also counts how the atoms share the space.", "Our own script averages the atoms' charges, and gives any maximum of the density on a bond between two like atoms of a non-metal or metalloid to those atoms.", "Electrons between the atoms, as in an electride, count as an atom's unless the density has a maximum there.", "The values leave out spin–orbit coupling."], "structure": {"cell": {"a": 4.187, "c": 42.46}, "sites": [["Y", "6c", 0, 0, 0.1349], ["Y", "6c", 0, 0, 0.3755], ["Te", "3a", 0, 0, 0], ["Te", "6c", 0, 0, 0.2456], ["S", "3b", 0, 0, 0.5]], "relaxed_in": "r²SCAN+rVV10", "starting_structure": "a calculated one from the Alexandria database"}, "values": {"mean_charges_e": {"Y": 1.63, "Te": -1.56, "S": -1.85}, "charges_of_unlike_sites_e": {"Te1": -1.69, "Te2": -1.49}, "mean_basin_volumes_Å3": {"Y": 16.9, "Te": 39.7, "S": 28.2}}, "ground_state": {"method": "r²SCAN+rVV10", "program": "our DFT code", "energy_above_hull_meV_per_atom": 55, "magnetic_order": "none"}, "run_times": {"this_property": ["Our DFT code, r²SCAN+rVV10 single point with Bader charges (8 atoms, 432 k-points): 23 s on 4 vCPUs (AMD EPYC)."]}}